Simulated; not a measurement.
{"formula": "RbHg2InI4", "space_group": "P1", "property": "orbital make-up of the electronic states", "method": {"name": "r²SCAN+rVV10, with Löwdin's projections of the states", "program": "our DFT code", "known_error": "In our tests on 61 crystals, our DFT code and VASP agreed within 0.05 eV on a centre and 1 point on a share nine times in ten, but another choice of orbitals often changes a share by 10 to 60% of itself, and typically moves a centre by 0.1 eV, or by 0.3 for an early metal's d and 0.7 for a metal's p."}, "notes": ["Our DFT code projects the states on free atoms' orbitals, made orthogonal by Löwdin's method, and our own script averages over energy, so counts and shares are approximate.", "A shell's centre is the mean energy of the middle 80% of its filled states, over all its element's atoms, and its marks are the means around their 10% and 90% points. Its count includes its share of the bonds, so a formally empty shell has one too.", "Energies are from the valence-band top, and states are counted down to −17 eV. A shell may have gaps between its marks, so its centre is a mean and needn't be a level. Weight in a distant band can pull a mark far out, and the centre too.", "The shares of the highest filled and the lowest empty state are means over any states that are degenerate with them. Those within 0.3 eV can differ, since a flatter band nearby can outweigh that state.", "These states are calculated without spin–orbit coupling, which would split Hg 5d, I 5p, In 5p and Rb 4p.", "The remaining notes are on the crystal's structure and ground state.", "The gap of a halide in r²SCAN+rVV10 is typically 25 to 35% too narrow, by our tests."], "caution": "Some of these results are doubtful; see the notes after them.", "structure": {"cell": {"a": 7.378, "b": 7.074, "c": 7.233, "alpha": 86.72, "beta": 78, "gamma": 65.17}, "sites": [["Rb", "1a", 0, 0, 0], ["Hg", "1a", 0.1717, 0.452, 0.7821], ["Hg", "1a", 0.652, 0.3456, 0.707], ["In", "1a", 0.5306, 0.7199, 0.2592], ["I", "1a", 0.1766, 1.0041, 0.475], ["I", "1a", 0.49, 0.3541, 0.2478], ["I", "1a", 0.5527, 0.874, 0.8999], ["I", "1a", 0.8827, 0.6583, 0.3629]], "relaxed_in": "r²SCAN+rVV10", "starting_structure": "a calculated one from the Alexandria database"}, "values": {"filled_shells": {"Rb 4p": {"electrons_per_atom": 6.0, "centre_eV": -10.62, "lower_mark_eV": -10.7, "upper_mark_eV": -10.6}, "Hg 5d": {"electrons_per_atom": 10.0, "centre_eV": -4.78, "lower_mark_eV": -5.0, "upper_mark_eV": -4.6}, "In 5s": {"electrons_per_atom": 1.1, "centre_eV": -6.23, "lower_mark_eV": -12.5, "upper_mark_eV": -4.6}, "In 5p": {"electrons_per_atom": 1.7, "centre_eV": null, "lower_mark_eV": null, "upper_mark_eV": -1.9}, "I 5p": {"electrons_per_atom": 5.3, "centre_eV": -1.81, "lower_mark_eV": -3.6, "upper_mark_eV": -0.8}}, "shares_within_0.3_eV_of_the_valence_band_top_percent": {"I 5p": 33, "In 5p": 1, "In 5s": 1, "Hg 5d": 1, "the rest": 65}, "shares_within_0.3_eV_of_the_conduction_band_bottom_percent": {"I 5p": 45, "In 5s": 39, "In 5p": 1, "the rest": 15}, "shares_of_the_highest_filled_state_percent": {"I 5p": 41, "In 5p": 1, "Hg 5d": 1, "the rest": 57}, "shares_of_the_lowest_empty_state_percent": {"I 5p": 46, "In 5s": 41, "In 5p": 1, "the rest": 13}}, "ground_state": {"method": "r²SCAN+rVV10", "program": "our DFT code", "energy_above_hull_meV_per_atom": 95, "magnetic_order": "none"}, "notes_on_the_results": {"notes": ["Part of In 5p lies far down, among the s bands, which pull its lower mark down to −12.1 eV, and can pull its centre too, which comes out at −5.23 eV, so neither is given as a value.", "The highest energy at which Rb 4p holds most of the states is −10.52 eV, and the next band begins 5.00 eV above that.", "The rest of the states lies in shells that aren't named, such as most elements' outer s, or in no orbital, as between the atoms. At the valence-band top it is so large that the named shells are a poor description. Most metals' empty p shells aren't projected on, so their neighbours' counts and shares take in part of that weight."]}, "run_times": {"this_property": ["Our DFT code, r²SCAN+rVV10 single point with density of states (8 atoms, 4×4×4 k-mesh, 648-point k-mesh for the density of states): 2.3 min on 16 vCPUs (Intel Xeon)."]}}